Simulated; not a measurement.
{"formula": "ErVO4", "space_group": "I4_1/amd", "property": "relaxed structure and ground state", "method": {"name": "SCAN", "program": "VASP 6.6.1", "in_general": "The crystal is relaxed with density functional theory in VASP, a plane-wave PAW code, using SCAN, a meta-GGA functional, with spin. DFT starts from a learned potential's guess (PET-MAD or PET-OMat) where that lies near the starting structure, and from the starting structure too where the guess goes far. A few collinear magnetic orders are tried wherever a moment survives, and the relaxation keeps the starting symmetry unless such an order lowers it. All this is at 0 K, for perfectly ordered crystals, without zero-point energy, spin–orbit coupling, a Hubbard U or long-range dispersion forces. VASP gives the energies, forces and stresses, and our own optimiser moves the atoms and the cell, with the stress corrected for the finite cutoff.", "caveats": ["Holding 4f in the core can leave false steps in formation energy against La and Lu, which keep it in the valence. We haven't measured them in SCAN. A frozen 4f shell overstates the lanthanides' contraction. In our r²SCAN tests against measured cells, insulators' volumes were typically 2% too large with Pr or Nd and 1 to 2% too small with Dy to Tm, against 0.5% too large with Y, La or Lu.", "Our PAW files hold the 4f electrons of Er in the core, as those of a trivalent ion, so its 4f moments and levels are left out unless a method treats that shell by name."]}, "notes": ["Er is calculated as trivalent, with its 4f electrons held in the core, so their moment and levels are left out.", "Holding 4f in the core can leave false steps in formation energy against La and Lu, which keep it in the valence. We haven't measured them in SCAN. A frozen 4f shell overstates the lanthanides' contraction. In our r²SCAN tests against measured cells, insulators' volumes were typically 2% too large with Pr or Nd and 1 to 2% too small with Dy to Tm, against 0.5% too large with Y, La or Lu."], "structure": {"origin_choice": 2, "cell": {"a": 7.03, "c": 6.22}, "sites": [["Er", "4a", 0, 0.75, 0.125], ["V", "4b", 0, 0.25, 0.375], ["O", "16h", 0, 0.064, 0.1997]], "relaxed_in": "SCAN", "starting_structure": "a measured one from the Crystallography Open Database", "before_relaxation": {"space_group": "I4_1/amd", "origin_choice": 2, "cell": {"a": 7.098, "c": 6.272}, "sites": [["Er", "4a", 0, 0.75, 0.125], ["V", "4b", 0, 0.25, 0.375], ["O", "16h", 0, 0.063, 0.2]]}}, "values": {"volume_Å3_per_atom": 12.81, "density_g_per_cm3": 6.1, "formation_energy_eV_per_atom": -3.323, "band_gap_eV": 3.32, "least_direct_gap_eV": 3.32, "magnetic_order_without_4f_moments": "none"}, "measured": ["Measured at an unlisted temperature: a = 7.098 Å and c = 6.272 Å (Baglio and Sovers, Journal of Solid State Chemistry 3, 458, 1971; COD 1527109). The relaxed volume is 2.7% smaller. In the measured cell, the relaxed fractional coordinates put every atom within 0.01 Å of its measured place."], "notes_on_the_results": {"notes": ["Relaxed ErVO₄: space group I4_1/amd, 12 atoms in the primitive cell, 12.81 Å³ per atom, 6.10 g/cm³", "Neighbours: Er has 8 O (4 at 2.26 and 4 at 2.41 Å) [distorted ErO₈ triangular dodecahedron]. V has 4 O at 1.70 Å [VO₄ tetrahedron, angles 100 to 114°]. O has 1 V at 1.70 Å and 2 Er at 2.26 and 2.41 Å. The shortest Er–V distance is 3.11 Å, Er–Er 3.84 Å and V–V 3.84 Å.", "Formation energy: −3.323 eV per atom, from hcp Er (space group P6_3/mmc, with weak ferromagnetic 5d moments in SCAN), bcc V (space group Im-3m, ferromagnetic in SCAN, unlike the real metal) and O₂ molecules.", "Magnetism: no moments survive from a start with parallel spins. Er's 4f moment is left out, since its 4f electrons are held in the core.", "Band gap (SCAN): 3.32 eV, direct, at Γ."]}, "run_times": {"this_calculation": ["The learned potential PET-OMat, first guess at the structure, which DFT may not use (12 atoms): 9 s on 4 vCPUs (AMD EPYC).", "VASP, SCAN single point, 2 runs (12 atoms): 3.9 min (5×5×5 k-mesh) and 4.2 min (3×3×3 k-mesh, spin-polarised, light settings) on 4 vCPUs (AMD EPYC).", "The learned potential PET-OMat, finite-difference Hessian to precondition DFT's relaxation (12 atoms): 6 s on 4 vCPUs (AMD EPYC).", "VASP, SCAN relaxation (12 atoms, 3×3×3 k-mesh, 3 steps): 4.8 min on 16 vCPUs (Intel Xeon).", "VASP, SCAN single point with band energies (12 atoms, 4×4×4 k-mesh, bands at 79 k-points): 6.5 min on 16 vCPUs (AMD EPYC).", "Together these used 3.6 vCPU-hours."]}}